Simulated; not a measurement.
{"formula": "Ba3YRu2O9", "space_group": "P-3m1", "property": "orbital make-up of the electronic states", "method": {"name": "r²SCAN, with Löwdin's projections of the states", "program": "our DFT code", "known_error": "In our tests on 61 crystals, our DFT code and VASP agreed within 0.05 eV on a centre and 1 point on a share nine times in ten, but another choice of orbitals often changes a share by 10 to 60% of itself, and typically moves a centre by 0.1 eV, or by 0.3 for an early metal's d and 0.7 for a metal's p."}, "notes": ["Our DFT code projects the states on free atoms' orbitals, made orthogonal by Löwdin's method, and our own script averages over energy, so counts and shares are approximate.", "A shell's centre is the mean energy of the middle 80% of its filled states, over all its element's atoms, and its marks are the means around their 10% and 90% points. Its count includes its share of the bonds, so a formally empty shell has one too.", "What a shell has below the lowest energy that is counted, as in the 2s bands of N, O and F, is left out, so its count can be short.", "Energies are from the Fermi level, and states are counted down to −12 eV, or −17 for Ba 5p. A shell may have gaps between its marks, so its centre is a mean and needn't be a level. Weight in a distant band can pull a mark far out, and the centre too.", "Densities of states are of both spins, and are converged to about 5%, except beside narrow peaks and in dips. Those at the Fermi level are averaged over about 0.1 eV, so beside a steep edge they take in its tail.", "The rest of the states lies in shells that aren't named, such as most elements' outer s, or in no orbital, as between the atoms. Most metals' empty p shells aren't projected on, so their neighbours' counts and shares take in part of that weight.", "The empty d shell of Ba is projected on for the shares, and not for the counts.", "The d shells of Ba and Y are wide enough to take in part of the neighbours' states, so their weight in the filled states and at the Fermi level can be too high.", "These states are calculated without spin–orbit coupling, which would split Ba 5p.", "The remaining notes are on the crystal's structure and ground state.", "Without a U, r²SCAN can turn an insulating oxide or halide with moments into a metal.", "r²SCAN can give a metal moments that are too large, or that the real one lacks, and can choose the wrong order."], "caution": "The crystal's structure or ground state is in some doubt; see the notes after the results.", "structure": {"cell": {"a": 5.817, "c": 7.165}, "sites": [["Ba", "1a", 0, 0, 0], ["Ba", "2d", "1/3", "2/3", 0.3237], ["Y", "1b", 0, 0, 0.5], ["Ru", "2d", "1/3", "2/3", 0.8386], ["O", "3e", 0.5, 0, 0], ["O", "6i", 0.1768, 0.8232, 0.6822]], "relaxed_in": "r²SCAN", "starting_structure": "a calculated one from the Alexandria database"}, "values": {"filled_shells": {"Ba 5p": {"electrons_per_atom": 5.9, "centre_eV": -12.07, "lower_mark_eV": -12.4, "upper_mark_eV": -10.9}, "Y 4d": {"electrons_per_atom": 1.3, "centre_eV": -3.99, "lower_mark_eV": -6.2, "upper_mark_eV": -1.8}, "Ru 4d": {"electrons_per_atom": 5.7, "centre_eV": -4.37, "lower_mark_eV": -6.7, "upper_mark_eV": -0.7}, "O 2p": {"electrons_per_atom": 5.0, "centre_eV": -3.6, "lower_mark_eV": -6.0, "upper_mark_eV": -1.8}}, "states_at_the_fermi_level_per_eV_per_atom": 0.18, "mean_states_per_eV_per_atom_in_ranges_from_the_fermi_level": {"−1.5 to 0 eV": 0.25, "−0.3 to 0 eV": 0.16, "0 to 0.3 eV": 0.16, "0 to 1.5 eV": 0.22}, "shares_at_the_fermi_level_percent": {"Ru 4d": 66, "O 2p": 26, "Ba 5d": 3, "Y 4d": 3, "the rest": 2}, "states_at_the_fermi_level_per_eV_per_atom_of_its_element": {"Ba 5d": 0.029, "Y 4d": 0.073, "Ru 4d": 0.9, "O 2p": 0.08}}, "ground_state": {"method": "r²SCAN", "program": "our DFT code", "energy_above_hull_meV_per_atom": 11, "magnetic_order": "ferromagnetic", "kind_of_order_is_decided_in_this_method": false}, "notes_on_the_results": {"notes": ["Within 1.5 eV of the Fermi level the density of states, per eV and atom and averaged over about 0.1 eV, is highest (0.60) at −0.75 eV. It stays above half of that from −1.08 to −0.63 eV. Unaveraged, it is under 0.002, as in a gap or a very light band, from about +1.22 to +1.47 eV.", "The remaining notes are on the crystal's structure and ground state.", "The crystal lies 11 meV per atom above another structure of this formula, one from the Materials Project in space group P6_3/mmc.", "The magnetic order is undecided, since the lowest states are too close to rank with confidence.", "The Ru ions lie on a symmetry axis and, by a rough count from the net moment, may have their d level partly filled, and no run started from a Jahn–Teller distortion that alternates from ion to ion. So r²SCAN could have missed a gap that needs such a distortion, or an order of the orbitals or charges.", "The ground state leaves out spin–orbit coupling, which is strong on Ru, and can change or remove the moments, and with them the order and any gap."]}, "run_times": {"this_property": ["Our DFT code, r²SCAN single point with density of states, 2 runs (15 atoms, 245 k-points, 1,521-point k-mesh for the density of states, spin-polarised): 42 to 52 s each on 16 vCPUs (AMD EPYC).", "Of these, the runs added for the analysis of the shells (methods run: r²SCAN) used 14 vCPU-minutes.", "Of these, the runs added for the analysis of the Fermi level (methods run: r²SCAN) used 11 vCPU-minutes.", "A calculation may also rest on runs that weren't added for it."]}}